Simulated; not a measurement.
{"formula": "CsN3O4", "space_group": "Pca2_1", "property": "surface energy and band edges", "of": {"face": "(0 1 0)", "terminations": ["O, with N at 0.34 Å beneath it as cut", "O, with O at 0.42 Å and O at 0.56 Å beneath it as cut"]}, "method": {"name": "r²SCAN on a slab, with HSE06 for the band edges that are marked so", "program": "dft", "known_error": "In our tests on ten faces, ionisation energies were on average 0.4 eV off in HSE06 and 0.8 in r²SCAN, and up to 1.1 and 1.7 too low (MgO), and seven faces' affinities 0.3 and 0.4 eV off on average, and up to 0.9 and 1.2; the surface energy is untested."}, "notes": ["The band edges are the crystal's own, and leave out the face's states in the gap, which either side may hold.", "The cut breaks 10.4 Cs–O (3.09 to 3.52 Å) and 1.5 Cs–N (3.37 Å) bonds per nm², for the two new faces together.", "The slab's two sides differ, so its energy and stress are their means, and any pair of numbers is in the order of the terminations.", "The slab is bare and stoichiometric. A learned potential (PET-OMat) chose its cut and starting positions, from which r²SCAN relaxed it, with its middle held. A reconstruction may have been missed.", "The remaining notes are on the crystal's structure and ground state.", "The gap in r²SCAN is typically 20 to 30% too narrow, by our tests."], "caution": "Some of these results are doubtful; see the notes after them.", "structure": {"cell": {"a": 14.88, "b": 7.783, "c": 9.088}, "sites": [["Cs", "4a", 0.0396, 0.0737, 0], ["Cs", "4a", 0.1555, 0.4274, 0.4021], ["N", "4a", 0.0616, 0.6581, 0.9045], ["N", "4a", 0.089, 0.5894, 0.774], ["N", "4a", 0.1089, 0.604, 0.0256], ["N", "4a", 0.1993, 0.0715, 0.6844], ["N", "4a", 0.199, 0.9392, 0.3413], ["N", "4a", 0.2138, 0.9566, 0.7959], ["O", "4a", 0.0327, 0.609, 0.6741], ["O", "4a", 0.1022, 0.7022, 0.1317], ["O", "4a", 0.1184, 0.1093, 0.671], ["O", "4a", 0.1377, 0.0394, 0.309], ["O", "4a", 0.1475, 0.4643, 0.0322], ["O", "4a", 0.1631, 0.525, 0.7527], ["O", "4a", 0.1883, 0.8188, 0.4278], ["O", "4a", 0.2428, 0.1269, 0.1005]], "relaxed_in": "r²SCAN", "starting_structure": "a measured one from the Crystallography Open Database", "slab": {"atoms": 192, "thickness_A": 23.4, "surface_cell": {"a": 9.09, "b": 14.88, "gamma": 90.0}}}, "values": {"mean_surface_energy_J_per_m2": 0.1, "ionisation_energy_eV": [7.01, 7.1], "electron_affinity_eV": [3.62, 3.71], "ionisation_energy_hse06_eV": [7.81, 7.9], "electron_affinity_hse06_eV": [3.21, 3.29], "filled_surface_states_above_valence_top_eV": 0.21, "mean_tensile_surface_stress_averaged_over_directions_N_per_m": 0.0, "outer_atoms_move_out_from_slab_middle_A": [{"O": -0.12}, {"O": 0.04}]}, "ground_state": {"method": "r²SCAN", "program": "dft", "energy_above_hull_meV_per_atom": 248, "magnetic_order": "none"}, "notes_on_the_results": {"notes": ["The face is weakly bound and r²SCAN lacks long-range dispersion forces, so its surface energy may be too low.", "Another cut of this face gives 0.16 J/m²."]}, "run_times": {"this_property": ["The learned potential PET-OMat, first guess at the structure, which DFT may not use (64 atoms): 38 s on 4 vCPUs (Intel Xeon).", "The learned potential PET-OMat, screening and relaxations of candidate slabs, 4 runs: from 5.5 min (at most 128 atoms, 1 face) to 21 min (at most 128 atoms, 9 faces) on 16 vCPUs, summing to 56 min.", "r²SCAN single point, 14 runs (cell with vacuum): from 19 s (64 atoms, 4 k-points) to 7.3 min (192 atoms, 6 k-points) on 16 vCPUs, summing to 38 min.", "r²SCAN single point, 5 runs: from 37 s (64 atoms, 18 k-points) to 4.8 min (128 atoms, 6 k-points, cell with vacuum) on 4 vCPUs, summing to 8.0 min.", "r²SCAN relaxation in a fixed cell, 9 runs (cell with vacuum): from 81 s (192 atoms, 2 k-points, 10 steps) to 5.5 min (192 atoms, 2 k-points, 9 steps) on 16 vCPUs, summing to 30 min.", "r²SCAN relaxation in a fixed cell (64 atoms, 6 k-points, cell with vacuum, 12 steps): 6.7 min on 4 vCPUs (Intel Xeon Platinum 8124M).", "r²SCAN single point with band energies, 6 runs: from 7 s (64 atoms, 8 k-points, bands at 1 k-point) to 16 min (192 atoms, 6 k-points, bands at 12 k-points, cell with vacuum) on 16 vCPUs, summing to 35 min.", "HSE06 single point (64 atoms, 4 k-points): 29 s on 32 vCPUs (Intel Xeon).", "HSE06 single point, 5 runs (cell with vacuum): from 91 s (64 atoms, 4 k-points) to 5.2 min (128 atoms, 2 k-points) on 16 vCPUs (Intel Xeon), summing to 19 min.", "Together these used 49 vCPU-hours.", "These runs were for 5 cuts of its faces together."]}}